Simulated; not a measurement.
{"formula": "La4AlSnO", "space_group": "Cmcm", "property": "a calculation that gave no result", "of": {"calculation": "magnetocrystalline anisotropy", "settings": {"functional": "r2SCAN", "self-consistent": false}}, "method": {"name": "magnetocrystalline anisotropy, for the crystal as relaxed in r²SCAN", "program": "dft"}, "caution": "The crystal's structure or ground state is in some doubt; see the notes after the results.", "structure": {"cell": {"a": 6.862, "b": 17.553, "c": 6.857}, "sites": [["La", "4c", 0, 0.0624, 0.25], ["La", "4c", 0, 0.4213, 0.25], ["La", "8d", 0.25, 0.25, 0], ["Al", "4c", 0, 0.8824, 0.25], ["Sn", "4c", 0, 0.6111, 0.25], ["O", "4c", 0, 0.2723, 0.25]], "relaxed_in": "r²SCAN", "starting_structure": "a calculated one from the Alexandria database"}, "ground_state": {"method": "r²SCAN", "program": "dft", "energy_above_hull_meV_per_atom": 83, "magnetic_order": "ferromagnetic", "kind_of_order_is_decided_in_this_method": false}, "notes_on_the_results": {"notes": ["The anisotropy is not settled, since the spins' response to spin–orbit coupling could not be solved.", "The remaining notes are on the crystal's structure and ground state.", "The magnetic order is undecided, since a rougher run with opposed spins, which are slight within the atomic spheres, ended near or below parallel spins and wasn't followed up. DFT often gives a metal weak moments that the real one lacks, so this one's may not be real."]}, "run_times": {"this_calculation": ["r²SCAN single point with force-theorem magnetic anisotropy, stopped by an error (14 atoms, 162 k-points, spin-polarised): 64 s on 16 vCPUs (AMD EPYC)."]}}